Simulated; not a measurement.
{"formula": "PtAg", "space_group": "R-3m", "property": "surface energy and work function", "of": {"face": "(1 0 -1 1)", "termination": "half a plane of Pt, with Ag at 1.19 Å beneath it as cut"}, "method": {"name": "r²SCAN on a slab", "program": "dft", "known_error": "In our r²SCAN tests, work functions were 0.2 eV too low on average and up to 0.7 (37 faces of 16 crystals), and five elements' mean surface energies within 21% of measurement; compounds' are untested."}, "notes": ["The surface stress is rough: in our test on one face of a metal, it went from 0.8 to 1.9 N/m with the mesh and the thickness.", "The cut leaves half of one plane on each side, and a face that ends in a whole plane can have very different values.", "The cut breaks 22.3 Pt–Ag (2.87 Å), 14.9 Ag–Ag (2.79 Å) and 14.9 Pt–Pt (2.79 Å) bonds per nm², for the two new faces together.", "The slab is bare and stoichiometric. A learned potential (PET-OMat) chose its cut and starting positions, from which r²SCAN relaxed it. A reconstruction may have been missed, and no other thickness was tried.", "The values leave out spin–orbit coupling."], "values": {"surface_energy_J_per_m2": 1.53, "work_function_eV": 4.92, "tensile_surface_stress_averaged_over_directions_N_per_m": 1.6, "outer_atoms_move_out_from_slab_middle_A": {"Pt": -0.45}}, "structure": {"cell": {"a": 2.791, "c": 14.241}, "sites": [["Pt", "3a", 0, 0, 0], ["Ag", "3b", 0, 0, 0.5]], "relaxed_in": "r²SCAN", "starting_structure": "a calculated one from the Materials Project", "slab": {"atoms": 28, "thickness_A": 16.7, "surface_cell": {"a": 2.79, "b": 9.63, "gamma": 90.0}}}, "ground_state": {"method": "r²SCAN", "program": "dft", "energy_above_hull_meV_per_atom": 0, "magnetic_order": "none"}, "notes_on_the_results": {"notes": ["Another cut of this face gives 1.63 J/m², as the mean of its two sides."]}, "run_times": {"this_property": ["The learned potential PET-OMat, first guess at the structure, which DFT may not use (2 atoms): 8 s on 4 vCPUs (AMD EPYC).", "The learned potential PET-OMat, screening and relaxations of candidate slabs, 3 runs (at most 112 atoms): from 18 s (1 face) to 70 s (12 faces) on 16 vCPUs, summing to 2.1 min.", "r²SCAN relaxation in a fixed cell, 3 runs (cell with vacuum, 4 steps): from 30 s (14 atoms, 104 k-points) to 70 s (28 atoms, 52 k-points) on 16 vCPUs (Intel Xeon), summing to 2.6 min.", "r²SCAN relaxation in a fixed cell (6 atoms, 169 k-points, cell with vacuum, 3 steps): 16 s on 4 vCPUs (Intel Xeon).", "r²SCAN single point, 3 runs (cell with vacuum): from 40 s (14 atoms, 220 k-points) to 1.8 min (28 atoms, 120 k-points) on 16 vCPUs (Intel Xeon), summing to 4.1 min.", "r²SCAN single point, 5 runs: from 24 s (6 atoms, 400 k-points, cell with vacuum) to 2.1 min (4 atoms, 3,360 k-points) on 4 vCPUs (Intel Xeon), summing to 5.5 min.", "Together these used 2.7 vCPU-hours.", "These runs were for 4 cuts of its faces together."]}}